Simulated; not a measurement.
{"formula": "Rb3K2AuBi2", "space_group": "R-3m", "property": "Bader charges", "method": {"name": "r²SCAN+rVV10, with Bader's analysis of the density", "program": "our DFT code", "known_error": "In our tests on over 100 crystals, our DFT code's and VASP's mean charges of an element differed by 0.01 e in the median, and by about 0.3 e at most, in perchlorates, where our DFT code's match a calculation with all the electrons."}, "notes": ["A Bader charge is not an oxidation state: in a salt it's usually smaller, and in an alloy it also counts how the atoms share the space.", "Our own script averages the atoms' charges, and gives any maximum of the density on a bond between two like atoms of a non-metal or metalloid to those atoms.", "The values leave out spin–orbit coupling.", "The remaining notes are on the crystal's structure and ground state.", "The ground state's two gaps alone don't show whether spin–orbit coupling has inverted the bands.", "Without spin–orbit coupling, the gap in r²SCAN+rVV10 of a compound of Pb, Bi or Po can be far wider than the real one, as it is in PbTe and Bi₂Te₃.", "With spin–orbit coupling a gap in r²SCAN+rVV10 is usually too narrow, unless the bands are inverted, so it needn't be nearer the real one than the gap without."], "structure": {"cell": {"a": 6.095, "c": 29.401}, "sites": [["Rb", "3a", 0, 0, 0], ["Rb", "6c", 0, 0, 0.1366], ["K", "6c", 0, 0, 0.2835], ["Au", "3b", 0, 0, 0.5], ["Bi", "6c", 0, 0, 0.407]], "relaxed_in": "r²SCAN+rVV10", "starting_structure": "a guess, made by putting other elements into another crystal's structure, and relaxing or resizing it with learned potentials"}, "values": {"mean_charges_e": {"Rb": 0.71, "K": 0.71, "Au": -0.85, "Bi": -1.35}, "mean_basin_volumes_Å3": {"Rb": 32.5, "K": 25.0, "Au": 39.7, "Bi": 64.1}}, "ground_state": {"method": "r²SCAN+rVV10", "program": "our DFT code", "energy_above_hull_meV_per_atom": 0, "magnetic_order": "none"}, "run_times": {"this_property": ["Our DFT code, r²SCAN+rVV10 single point with Bader charges (8 atoms, 108 k-points): 30 s on 4 vCPUs (Intel Xeon)."]}}